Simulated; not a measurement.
{"property": "binding of a point defect to a dislocation", "host": "Ge", "host_structure": "diamond-cubic", "dislocation": "90° Shockley partial", "burgers_vector": "1/6⟨112⟩, 2.32 Å long", "line": "⟨110⟩", "glide_plane": "{111}", "form": "glide set, with the single-period reconstruction, which in r²SCAN lies 0.05 eV/Å above the lowest form found", "defect": "Mn in place of Ge", "series": ["Substitutes for Ge, and its vacancy, at the 90° Shockley partial (single period) in Ge, by defect", "Mn in place of Ge at the dislocations of Ge, by dislocation", "Substitutional Mn at the 90° Shockley partial (single period) in diamond-cubic elements, by host"], "definition": "The defect's energy in the perfect crystal less that at its best place found at the core, each over the same cell without it, so that a positive value means attraction. The defect is defined by the atoms added and removed, and may take any shape. The main value has the Fermi level at the middle of each method's own gap, and on each side the charge that HSE06 makes stable there, among those found. The cores' own bands keep their filling.", "cell": "A periodic cell of 576 atoms, 16.1 Å long along the line, has two straight dislocations of opposite sign, joined by a ribbon of intrinsic stacking fault. Each lies 20 Å from the nearest other, and the cell was strained to cancel its mean stress, except along the line. One dislocation takes the defect.", "method": "Plane-wave PAW DFT in our DFT code, at 0 K, with no vibrations or spin–orbit coupling. Every run has a cutoff of 330 eV (the middle of its fade, and below the program's default for many elements), with our DFT code's larger frozen core for Ge, and Gaussian smearing of 0.01 eV. r²SCAN relaxed the structures, at its own lattice. The values in HSE06 and a dielectric-dependent r²SCAN hybrid (5.6% exact exchange, which is 1/ε∞ in r²SCAN) are single points on those. Each supercell's energy follows our DFT code's search for lower electronic states, magnetic ones included. The reference is a perfect supercell of 576 atoms with the same length along the line. Forces are under 0.02 eV/Å, at the k-point (¼, ¼, ¼). Charged cells have Kumagai and Oba's correction, with r²SCAN's static permittivity (a mean of 17.7), and the two cells are aligned by the potential at the atoms farthest from the cores. A charge counts only where our own test finds its carriers bound to the defect, and not spread through the cell or along a core. A carrier that only a hybrid's own relaxation would trap is missed.", "search": "At the core the learned potential PET-OMat made 66 relaxations, from unlike sites and from random leaps. At each charge of the main search another learned potential relaxed 46 starts. DFT relaxed 18 structures: the lowest of those and some sites picked for their strain or bonding, and at other charges its own lowest and some with a bond opened, and some for their likeness to the crystal's best. The perfect crystal was searched likewise, with 5 in DFT.", "known_errors": "This kind of calculation missed its small check against measurements. In Si, r²SCAN binds neutral O 44% and neutral B 90% more strongly than measured, and neutral Au 53% more weakly, though measurements average over sites. A weaker check of sites, mostly against images of nitride alloys, passed with 9 of 10: in eight cases in GaN, AlN and diamond (four from one experiment) r²SCAN puts the solute on the observed side of the core, as its size alone would, and in GaN it picks the dislocation that gathers more Al, but not the one that gathers more Mg. Binding energies in other hosts, and the charge levels, are unchecked. In 15 repeats, a cell with 1.8 times the atoms changed r²SCAN's binding by 0.025 eV (3%) on average, and by up to 0.08 eV (20%) for a charged dopant in GaAs. In 5, a longer line changed it by 0.016 eV (1%) on average. In 29 random cases, two searches from different seeds, one twice as wide and neither with exchanges of atoms, gave main values within 0.05 eV in 25. For a vacancy and an interstitial in SiC they differed by 0.6 and 0.7 eV (19 and 66%). In 6 cases the energy at some charge differed by over 0.1 eV, so the other charges and the levels are less sure. On 67 bindings in 14 semiconductors, r²SCAN in VASP differed by 0.024 eV (2%) on average, and at most by 0.18 eV (43%), for Cu in InP. That leaves out five in which VASP ended in another spin state, and those in which it gave no value. In 58 tests of r²SCAN, PBEsol and RPBE on small cells, these settings gave forces within 0.5% of those at 600 eV with the default cores.", "doubts": ["Some of these results are doubtful; see the notes after them."], "charge": {"at_the_core": -1, "in_the_perfect_crystal": -2}, "binding_energy_eV": {"r²SCAN": 1.2, "HSE06": 1.17, "dielectric-dependent r²SCAN hybrid": 1.17}, "agreement": "All find attraction. They span 0.03 eV, or 3% of their mean size.", "by_charge": {"+1": {"r²SCAN at the core": "leaves holes in a band", "r²SCAN in the perfect crystal": "4 Ge at 2.45–2.46 Å, 2.0 μB"}, "0": {"r²SCAN at the core": "4 Ge at 2.47–2.52 Å, 3.0 μB", "r²SCAN in the perfect crystal": "4 Ge at 2.44–2.46 Å, 3.0 μB", "binding_eV": {"r²SCAN": 1.06, "HSE06": 1.22}}, "−1": {"r²SCAN at the core": "4 Ge at 2.47–2.51 Å, 4.0 μB", "r²SCAN in the perfect crystal": "4 Ge at 2.44–2.45 Å, 4.0 μB", "binding_eV": {"r²SCAN": 1.09, "HSE06": 1.22}}, "−2": {"r²SCAN at the core": "4 Ge at 2.47–2.49 Å, 5.0 μB, and metastable, as freeing carriers to a band gains 0.60 eV", "r²SCAN in the perfect crystal": "4 Ge at 2.44 Å, 5.0 μB"}}, "charge_levels": {"about": "Transitions between the charges that count, in eV above the perfect crystal's valence edge, so with no shallow, hydrogen-like ones. HSE06 has only the charges that r²SCAN makes stable in or near its gap, at the core or in the crystal. The core's are given only within the window in which the clean core stays neutral, as judged by the clean array's bands and by opening a bond to trap two carriers.", "r²SCAN": {"crystal's_gap": 0.34, "in_the_perfect_crystal": {"0/−1": 0.13, "−1/−2": 0.29}, "window": [0.02, 0.25], "at_the_core": {"0/−1": 0.1}, "binding_eV_with_the_Fermi_level_at_the_window's_ends": [1.06, 1.09]}, "HSE06": {"crystal's_gap": 0.77, "in_the_perfect_crystal": {"+1/0": 0.0, "0/−1": 0.16, "−1/−2": 0.33}, "window": [0.04, 0.61], "at_the_core": {"0/−1": 0.16}, "binding_eV_with_the_Fermi_level_at_the_window's_ends": [1.22, 0.94]}}, "by_place": {"about": "r²SCAN's binding at each unlike place that it relaxed, with the charge 0 there and in the perfect crystal. It leaves out 3 where the defect didn't hold that charge or the other dislocation changed, which may be lower.", "columns": ["x from the core's middle (Å)", "y", "the clean site's volume (% over the crystal's)", "nearest atoms", "binding (eV)"], "rows": [[1.1, -0.6, -0.6, "4 Ge at 2.47–2.52 Å", 1.06], [-0.6, -0.6, 0.8, "4 Ge at 2.48–2.53 Å", 1.02], [1.1, -0.6, 1.3, "4 Ge at 2.47–2.52 Å", 0.67], [10.0, 9.4, 0.1, "4 Ge at 2.44–2.46 Å", 0.07, "between the dislocations"], [-0.4, -3.9, -6.1, "4 Ge at 2.40–2.42 Å", 0.04]]}, "structures_in_r²SCAN": {"about": "Of the main states. Atoms are given in Å from the guest, with z along the line, and at the core y normal to {111}. The crystal's nearest neighbours are 2.46 Å apart. A Löwdin charge depends on its basis, and suits only a comparison of the two places.", "clean_core": {"period_ang": 4.02, "in_8.03_ang_of_line": {"rings_of_3_4_5_or_7_atoms": {"5": 2, "7": 6}, "atoms_without_their_four_usual_neighbours": {}}, "shortest_and_longest_bonds_ang": {"Ge–Ge": [2.4, 2.56]}, "least_and_greatest_bond_angle_deg": [96, 134]}, "at_the_core": {"ang_from_the_core's_middle": 1.2, "side": "the extra half-plane's (compressed)", "clean_site's_Voronoi_volume_percent_over_the_crystal's": -0.6, "clean_site's_neighbours": {"Ge": 4}, "electron's_potential_energy_at_the_clean_site_over_the_far_atoms'_eV": 0.05, "nearest_atoms": "4 Ge at 2.47–2.51 Å", "ang_off_its_site": 0.42, "host_atoms_that_moved_over_0.3_bonds": 0, "Lowdin_charge_e": 0.98, "moment_added_to_the_cell_muB": 4.0, "guest's_Hirshfeld_moment_muB": 3.95, "charge_correction_eV": 0.04, "atoms": ["Mn 0.00 0.00 0.00", "Ge 1.12 0.80 2.05", "Ge -2.01 -0.16 1.46", "Ge 1.49 0.81 -1.83", "Ge 0.76 -2.37 -0.32", "Ge -2.96 0.77 -0.64", "Ge -1.96 -0.19 -2.79", "Ge -1.41 -3.42 -0.42", "Ge 0.42 -0.15 -3.77", "Ge 0.95 3.27 1.78", "Ge -2.51 -2.56 1.57", "Ge -0.27 4.02 -0.30", "Ge 3.60 0.04 1.88", "Ge 1.02 3.23 -2.28", "Ge 1.84 -3.28 1.69", "Ge 0.30 -0.14 4.23", "Ge -2.70 3.25 -0.43", "Ge -2.48 -2.56 -2.45", "Ge 3.81 0.06 -2.13"]}, "in_the_perfect_crystal": {"nearest_atoms": "4 Ge at 2.44 Å", "ang_off_its_site": 0.0, "host_atoms_that_moved_over_0.3_bonds": 0, "Lowdin_charge_e": 1.01, "moment_added_to_the_cell_muB": 5.0, "guest's_Hirshfeld_moment_muB": 4.19, "charge_correction_eV": 0.16, "atoms": ["Mn 0.00 0.00 0.00", "Ge 1.16 -0.82 -1.98", "Ge 1.16 -0.82 1.98", "Ge -2.30 -0.82 0.00", "Ge 0.00 2.44 0.00", "Ge 0.04 -0.03 4.00", "Ge 0.04 -0.02 -4.00", "Ge -1.14 3.30 1.98", "Ge -3.49 -0.03 1.98", "Ge -2.35 -3.26 0.00", "Ge -3.49 -0.02 -1.98", "Ge 2.29 3.30 0.00", "Ge -1.14 3.30 -1.98", "Ge 1.18 -3.26 -2.03", "Ge 3.47 -0.03 2.04", "Ge 1.18 -3.26 2.04", "Ge 3.47 -0.03 -2.04"]}}, "notes_on_the_results": {"doubts": ["With the guest replaced by Ge again, the dislocation relaxed up to 0.39 eV below the clean cell in r²SCAN. In every method such a fall is taken off the binding of each state whose core has changed in that way, which the main one's hasn't. A state that is only about halfway there is unsure by the whole fall, and a level includes any difference between its two charges' falls.", "Our DFT code warned of gap_may_close in HSE06 and the dielectric-dependent r²SCAN hybrid."]}, "run_times": ["r²SCAN relaxation of the host alone in the dipole's cell, with a search for lower electronic states, in our DFT code (576 atoms): 386 s on 32 vCPUs (AMD EPYC).", "a search of a defect's sites and shapes, with the learned potential PET-OMat, 2 runs (576 atoms): 240 to 288 s each on 16 vCPUs (AMD EPYC).", "r²SCAN relaxation of the defect in the dipole's cell, with a search for lower electronic states, in our DFT code, 18 runs (576 atoms): 50 to 87 s each on one H100.", "relaxations with a learned potential, and not DFT, 7 runs (576 atoms): 5 to 9 s each on one shared H100.", "r²SCAN relaxation of the host after the guest has left, in the dipole's cell, with a search for lower electronic states, in our DFT code, 2 runs (576 atoms): 34 to 44 s each on one H100.", "HSE06 single point of the defect in the dipole's cell, with a search for lower electronic states, in our DFT code, 3 runs (576 atoms): 67 to 131 s each on one H100.", "HSE06 single point of the host alone in the dipole's cell, with a search for lower electronic states, in our DFT code (576 atoms): 48 s on one H200.", "r²SCAN relaxation of carriers that the clean core traps, in the dipole's cell, with a search for lower electronic states, in our DFT code, 2 runs (576 atoms): 402 to 1,248 s each on 32 vCPUs (AMD EPYC).", "dielectric-dependent r²SCAN hybrid single point of the defect in the dipole's cell, with a search for lower electronic states, in our DFT code (576 atoms): 81 s on one H100.", "dielectric-dependent r²SCAN hybrid single point of the host alone in the dipole's cell, with a search for lower electronic states, in our DFT code (576 atoms): 57 s on one H200.", "r²SCAN relaxation of the host alone in the perfect supercell, with a search for lower electronic states, in our DFT code (576 atoms): 359 s on 32 vCPUs (AMD EPYC).", "r²SCAN relaxation of the defect in the perfect supercell, with a search for lower electronic states, in our DFT code, 5 runs (576 atoms): 49 to 90 s each on one H100.", "HSE06 single point of the defect in the perfect supercell, with a search for lower electronic states, in our DFT code, 4 runs (576 atoms): 81 to 157 s each on one H100.", "HSE06 single point of the host alone in the perfect supercell, with a search for lower electronic states, in our DFT code (576 atoms): 46 s on one H200.", "dielectric-dependent r²SCAN hybrid single point of the defect in the perfect supercell, with a search for lower electronic states, in our DFT code (576 atoms): 177 s on one H100.", "dielectric-dependent r²SCAN hybrid single point of the host alone in the perfect supercell, with a search for lower electronic states, in our DFT code (576 atoms): 62 s on one H200."]}